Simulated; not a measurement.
{"formula": "MgZn6Ga", "space_group": "Pmm2", "property": "electric field gradients and quadrupole couplings", "method": {"name": "r²SCAN", "program": "dft", "known_error": "In our tests on 74 crystals, 83 quadrupole couplings of various elements lay typically 10% from the measured ones, and within 25% four times in five, though small ones can be far off."}, "notes": ["The gradients are for atoms at rest. Vzz is the tensor's principal value of largest size. A coupling is the size of eQVzz/h, for the isotope's tabulated quadrupole moment Q (Stone, IAEA, INDC(NDS)-0833, 2021). A site's number counts its element's sites in the structure's order.", "At Mg, Zn1, Zn2, Zn3 and Zn4, a coarser mesh of k-points may change the gradient by up to a quarter, or by 0.04 × 10²¹ V/m² where it is small."], "caution": "Some of these results are doubtful; see the notes after them.", "values": {"sites": {"Mg": {"Vzz_1e21_V_per_m2": 0.31, "asymmetry": 0.21, "isotope": "25Mg", "quadrupole_coupling_size_MHz": 1.49, "highest_NQR_line_MHz": 0.443}, "Zn1": {"Vzz_1e21_V_per_m2": 3.83, "asymmetry": 0.3, "isotope": "67Zn", "quadrupole_coupling_size_MHz": 11.3, "highest_NQR_line_MHz": 3.33}, "Zn2": {"Vzz_1e21_V_per_m2": 3.32, "asymmetry": 0.89, "isotope": "67Zn", "quadrupole_coupling_size_MHz": 9.8, "highest_NQR_line_MHz": 2.64}, "Zn3": {"Vzz_1e21_V_per_m2": 3.12, "asymmetry": 0.82, "isotope": "67Zn", "quadrupole_coupling_size_MHz": 9.2, "highest_NQR_line_MHz": 2.5}, "Zn4": {"Vzz_1e21_V_per_m2": 3.77, "asymmetry": 0.18, "isotope": "67Zn", "quadrupole_coupling_size_MHz": 11.1, "highest_NQR_line_MHz": 3.32}, "Ga": {"Vzz_1e21_V_per_m2": 2.4, "asymmetry": 0.32, "Vzz_axis": "along c", "isotope": "69Ga", "quadrupole_coupling_size_MHz": 9.93, "highest_NQR_line_MHz": 5.05}}}, "structure": {"cell": {"a": 4.19, "b": 5.251, "c": 5.828}, "sites": [["Mg", "1a", 0, 0, 0], ["Zn", "1b", 0, 0.5, 0.1665], ["Zn", "1c", 0.5, 0, 0.658], ["Zn", "2g", 0, 0.2585, 0.5575], ["Zn", "2h", 0.5, 0.2404, 0.2409], ["Ga", "1d", 0.5, 0.5, 0.813]], "relaxed_in": "r²SCAN", "starting_structure": "a calculated one from the Alexandria database"}, "ground_state": {"method": "r²SCAN", "program": "dft", "energy_above_hull_meV_per_atom": 86, "magnetic_order": "none"}, "notes_on_the_results": {"notes": ["By Löwdin's projections, Ga's p orbital along the axis of Vzz holds 1.02 electrons, and the two across it 1.10 each on average. These counts move charge from anions to cations, so they compare only between sites with like neighbours, and to about 0.03 electron. In our tests an imbalance of under 0.2 electron followed the gradient poorly.", "Where the asymmetry is near 1, Vzz's sign and axis say little.", "The remaining notes are on the crystal's structure and ground state.", "The crystal's relaxation moved far from the starting structure."]}, "run_times": {"this_property": ["r²SCAN single point with electric field gradients, 2 runs (8 atoms): 21 s (1,408 k-points) and 37 s (3,080 k-points) on 16 vCPUs (AMD EPYC).", "r²SCAN single point (8 atoms, 672 k-points): 50 s on 4 vCPUs (AMD EPYC).", "Together these used 19 vCPU-minutes."]}}